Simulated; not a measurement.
{"formula": "BaSnO3", "space_group": "Pnma", "property": "elastic stiffness", "method": {"name": "r²SCAN, from the stresses under strains of about 1% with the atoms relaxed, at 0 K", "program": "dft", "known_error": "In our tests of r²SCAN on semiconductors and insulators without moments, the bulk modulus was typically 6% from the measured one (167 crystals), and the shear modulus 4%, mostly too high (57)."}, "notes": ["The constants are the independent ones, in Voigt's notation, with x along a and y in the plane of a and b.", "The first three moduli are a polycrystal's, as Hill's means of Reuss's and Voigt's bounds, and they give the sound speeds and the Debye temperature. The hydrostatic bulk modulus is a single crystal's, in the limit of zero pressure. The minimum conductivity is Cahill's estimate of what vibrations alone would carry in the same solid fully disordered, at high temperature, and isn't the crystal's.", "An elastically stable crystal can still have unstable vibrations.", "The values leave out spin–orbit coupling.", "The remaining notes are on the crystal's structure and ground state.", "The gap in r²SCAN is typically 20 to 30% too narrow, by our tests."], "values": {"bulk_modulus_GPa": 61.9, "shear_modulus_GPa": 25.5, "young_modulus_GPa": 67.3, "poisson_ratio": 0.32, "elastically_stable": true, "elastic_constants_GPa": {"C11": 69.3, "C12": 36.0, "C13": 34.8, "C22": 150, "C23": 64.7, "C33": 112, "C44": 49.7, "C55": 15.0, "C66": 14.2}, "density_g_per_cm3": 5.52, "hydrostatic_bulk_modulus_GPa": 56.9, "bulk_modulus_bounds_GPa": [56.9, 66.9], "shear_modulus_bounds_GPa": [22.2, 28.8], "universal_anisotropy_index": 1.7, "bulk_over_shear_modulus": 2.43, "young_moduli_along_x_y_z_GPa": [56.2, 108, 77.8], "linear_compressibilities_along_x_y_z_per_TPa": [11.2, 2.16, 4.21], "longitudinal_sound_speed_km_per_s": 4.17, "transverse_sound_speed_km_per_s": 2.15, "mean_sound_speed_km_per_s": 2.41, "debye_temperature_K": 272, "minimum_lattice_thermal_conductivity_W_per_m_K": 0.68}, "measured": ["Measured on BaSnO3 (Pm-3m): Debye temperature 522 K (polycrystal, 95% dense, from elastic constants, ultrasonic pulse-echo sound speeds).", "Measured on BaSnO3 (cubic, Pm-3m): Debye temperature 497 K (single crystal, calorimetric, undoped, flux-grown, specific heat).", "Measured on BaSnO3 (Pm-3m): Poisson's ratio 0.221 (polycrystal, 95% dense, ultrasonic pulse-echo).", "Measured on BaSnO3 (Pm-3m): Young's modulus 244 GPa (ceramic, 298 K, 95% dense).", "Measured on BaSnO3 (cubic, Pm-3m): Young's modulus 244 GPa (ceramic, 298 K, about 95% dense).", "Measured on BaSnO3 (Pm-3m): bulk modulus 145.87 GPa (ceramic, 298 K, 95% dense, derived from measured E and G).", "Measured on BaSnO3 (cubic perovskite, Pm-3m): bulk modulus 178 GPa (powder, high-pressure x-ray diffraction).", "Measured on BaSnO3 (cubic, Pm-3m): bulk modulus 146 GPa (ceramic).", "Measured on BaSnO3 (Pm-3m): density 7.24 g/cm³.", "Measured on BaSnO3 (Pm-3m): density 7.238 g/cm³.", "Measured on BaSnO3 (cubic, Pm-3m): longitudinal speed of sound 6373 m/s, or 6.373 km/s (ceramic, ultrasonic pulse-echo).", "Measured on BaSnO3 (cubic, Pm-3m): longitudinal speed of sound 6150 m/s (single crystal, 298 K).", "Measured on BaSnO3 (Pm-3m): longitudinal speed of sound 6.37 km/s (at 95% of full density, at room temperature, by ultrasonic pulse-echo, on a polycrystal).", "Measured on BaSnO3 (cubic, Pm-3m): shear modulus 99.9 GPa (ceramic).", "Measured on BaSnO3 (Pm-3m): shear modulus 99.9 GPa (ceramic, 298 K, 95% dense).", "Measured on BaSnO3 (cubic, Pm-3m): transverse speed of sound 3814 m/s (ceramic, ultrasonic pulse-echo).", "Measured on BaSnO3 (cubic, Pm-3m): transverse speed of sound 3333 m/s (single crystal, 298 K)."], "structure": {"cell": {"a": 13.733, "b": 4.203, "c": 6.334}, "sites": [["Ba", "4c", 0.1388, 0.25, 0.0874], ["Sn", "4c", 0.4144, 0.25, 0.0698], ["O", "4c", 0.057, 0.25, 0.5278], ["O", "4c", 0.3081, 0.25, 0.869], ["O", "4c", 0.4193, 0.25, 0.3737]], "relaxed_in": "r²SCAN", "starting_structure": "a calculated one from the Alexandria database"}, "ground_state": {"method": "r²SCAN", "program": "dft", "energy_above_hull_meV_per_atom": 174, "magnetic_order": "none"}, "notes_on_the_results": {"notes": ["The remaining notes are on the crystal's structure and ground state.", "The crystal lies 174 meV per atom above another structure of this formula, a measured one (COD 1538370) in space group Pm-3m."]}, "run_times": {"this_property": ["r²SCAN relaxation in a fixed cell for the elastic constants, 7 runs (20 atoms, 60 k-points): from 13 s (3 steps) to 40 s (5 steps) on 16 vCPUs (Intel Xeon), summing to 2.9 min."]}}